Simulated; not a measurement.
{"formula": "MgNiO2", "space_group": "P4/mmm", "property": "effective masses", "method": {"name": "r²SCAN+U without spin–orbit coupling or phonons, as the bare bands' conductivity masses, averaged over each edge's carriers at 300 K", "program": "The DFT code and BoltzTraP2 26.3.1", "known_error": "We have no test on magnets, whose masses depend strongly on the functional and the U."}, "notes": ["A carrier's mass is the harmonic mean over directions.", "The distance to the next band is the least at one k-point, among the states within 0.1 eV of the edge.", "The moments are held in their order, which a real crystal may have lost at 300 K. Another order, even of nearly the same energy, can halve or double a heavy mass.", "These masses can depend strongly on the U, and with the same U two codes differed by a quarter in one of our tests. Real carriers in such a crystal may hop as small polarons, which are left out.", "The remaining notes are on the crystal's structure and ground state.", "In our tests on oxides of divalent Mn or Ni, the gap in r²SCAN with a U was mostly too narrow, by up to 1.8 eV.", "r²SCAN+U can choose the wrong magnetic order, or give one to a crystal that really has none."], "structure": {"cell": {"a": 2.963, "c": 4.182}, "sites": [["Mg", "1a", 0, 0, 0], ["Ni", "1d", 0.5, 0.5, 0.5], ["O", "1b", 0, 0, 0.5], ["O", "1c", 0.5, 0.5, 0]], "relaxed_in": "r²SCAN+U (U = 2.4 eV on Ni)", "starting_structure": "a calculated one from the Open Quantum Materials Database"}, "values": {"electron_mass_mₑ": 1.3, "electron_masses_by_direction_mₑ": {"in the ab plane": 1.2, "along c": 1.4}, "electron_density_of_states_mass_mₑ": 1.3, "effective_density_of_conduction_states_at_300_K_per_cm3": 3.5e+19, "distance_to_the_next_conduction_band_of_its_spin_eV": 0.7, "hole_mass_mₑ": 1.4, "hole_masses_by_direction_mₑ": {"in the ab plane": 2.0, "along c": 0.85}, "hole_density_of_states_mass_mₑ": 4.3, "effective_density_of_valence_states_at_300_K_per_cm3": 2.3e+20, "distance_to_the_next_valence_band_of_its_spin_eV": 0.0}, "ground_state": {"method": "r²SCAN+U", "program": "dft", "energy_above_hull_meV_per_atom": 0, "magnetic_order": "antiferromagnetic"}, "notes_on_the_results": {"notes": ["The magnetic cell is twice as large as the crystal's primitive cell. That folds the bands, so the next band can be the same one, brought from another wavevector."]}, "run_times": {"this_property": ["r²SCAN+U single point with band energies, 5 runs (8 atoms, 540 k-points, spin-polarised): from 8 s (bands at 126 k-points) to 14 s (bands at 320 k-points) on 16 vCPUs (AMD EPYC), summing to 55 s.", "BoltzTraP2, band interpolation and Boltzmann transport (8 atoms, 6 bands, 641 irreducible k-points): 14 s on 4 vCPUs (AMD EPYC).", "Together these used 16 vCPU-minutes."]}}